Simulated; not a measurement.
{"formula": "La4RuSn3", "space_group": "Pmm2", "property": "Mössbauer parameters", "of": {"nucleus": "99Ru"}, "method": {"name": "r²SCAN", "program": "dft", "known_error": "In our tests its isomer shifts missed 11 measured ones by 0.06 mm/s on average, of a range of 1.9."}, "notes": ["The parameters are for atoms at rest. Velocities are for the γ ray of 89.4 keV. The coupling is eQVzz, for the excited level's tabulated quadrupole moment Q of +231 mb (Stone, IAEA, INDC(NDS)-0833, 2021).", "The hyperfine field rests on the calculated magnetic order, leaves out its orbital and dipolar parts, which can be as large, and isn't given as a value. In our tests on two oxides, with parallel spins, it was 0.9 and 2.9 times the measured one.", "The isomer shift is against Ru metal, from the density at the nucleus by a straight line that is fitted to the measured shifts of 11 sites. Four of those are complex ions, which we calculated in salts of our own choice. We haven't compared this nucleus's calculated couplings with measured ones.", "Spin–orbit coupling is left out, which can move the gradients at and beside Sn. In our tests it moved some heavy elements' by next to nothing, and Bi's in Bi₂Se₃ by over half.", "The gradients are those of the magnetic state, whose order, uneven filling of the orbitals or slight distortion can give a site a gradient or an asymmetry that the structure's symmetry forbids."], "caution": "The crystal's structure or ground state is in some doubt; see the notes after the results.", "values": {"sites": {"Ru": {"isomer_shift_mm_per_s": -0.59, "quadrupole_coupling_mm_per_s": -1.16, "Vzz_1e21_V_per_m2": -15.0, "asymmetry": 0.64, "Vzz_axis": "along a", "contact_hyperfine_field_T": null}}}, "structure": {"cell": {"a": 4.479, "b": 4.744, "c": 11.4}, "sites": [["La", "1a", 0, 0, 0], ["La", "1b", 0, 0.5, 0.4304], ["La", "1c", 0.5, 0, 0.6664], ["La", "1d", 0.5, 0.5, 0.1712], ["Ru", "1a", 0, 0, 0.202], ["Sn", "1b", 0, 0.5, 0.7223], ["Sn", "1c", 0.5, 0, 0.3667], ["Sn", "1d", 0.5, 0.5, 0.8914]], "relaxed_in": "r²SCAN", "starting_structure": "a calculated one from the Alexandria database"}, "ground_state": {"method": "r²SCAN", "program": "dft", "energy_above_hull_meV_per_atom": 86, "magnetic_order": "ferromagnetic"}, "notes_on_the_results": {"notes": ["At Ru the calculation gives a contact hyperfine field of +1.1 T, counted as positive along the crystal's net spin moment.", "By Löwdin's projections, Ru's d orbitals hold 7.54 electrons, and dxy + dx²−y² − (dxz + dyz)/2 − dz² is −0.11, with z along the axis of Vzz. These counts move charge from anions to cations, so they compare only between sites with like neighbours, and to about 0.03 electron. A positive imbalance makes Vzz more positive, but uneven p orbitals, which aren't counted, often outweigh it.", "The remaining notes are on the crystal's structure and ground state.", "DFT often gives a metal weak moments that the real one lacks, so this one's may not be real."]}, "run_times": {"this_property": ["r²SCAN single point with electric field gradients, 2 runs (8 atoms, spin-polarised): 98 s (792 k-points) and 2.5 min (1,560 k-points) on 16 vCPUs (AMD EPYC).", "r²SCAN single point (8 atoms, 384 k-points, spin-polarised): 86 s on 16 vCPUs (AMD EPYC).", "Together these used 89 vCPU-minutes."]}}